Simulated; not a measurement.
{"formula": "LaP", "space_group": "Fm-3m", "property": "point defect", "of": {"defect": "Tb on La's site"}, "method": {"name": "r²SCAN+rVV10 supercell at one k-point, searched from several starting structures in PBEsol, corrected for its size, and set against HSE06's band edges, with the 4f electrons of Tb held in the core, as many as Tb³⁺ has", "program": "VASP 6.6.1, with our DFT code for the band edges and the permittivity, and pydefect 0.10.1 for the correction", "known_error": "This sort of defect wasn't checked systematically, but donors' levels deeper than 0.1 eV were 0.4 eV from measured ones on average, and anion vacancies' 0.6 eV; any level at which the 4f shell of Tb gains or loses an electron is missing, and so is any charge that needs one; formation energies were 0.5 eV off for Schottky and Frenkel pairs, nearly all in halides, and a like calculation of neutral oxygen vacancies was 0.8 eV off; those tests had no host whose gap r²SCAN closes."}, "notes": ["An electron that might trap itself beside it wasn't sought. Only the nearest neighbours are listed, so longer bonds may be left out."], "caution": "Some of these results are doubtful; see the notes after them.", "structure": {"cell": {"a": 6.05}, "sites": [["La", "4a", 0, 0, 0], ["P", "4b", 0.5, 0.5, 0.5]], "relaxed_in": "r²SCAN+rVV10", "starting_structure": "a measured one from the Crystallography Open Database"}, "values": {"host_band_gap_eV": 0.13, "stable_charges": [0], "transition_levels": [], "formation_energy_with_fermi_level_at_valence_band_top_eV": {"0": 0.24}, "formation_energy_with_fermi_level_in_mid_gap_eV": 0.24, "growth_for_these_energies": {"favours_the_defect": "most", "chemical_potentials_from_elements_at_0_K_eV": {"Tb": -0.25, "La": -0.11}, "in_equilibrium_with": ["solid TbP from the Materials Project"]}}, "ground_state": {"method": "r²SCAN+rVV10", "program": "our DFT code", "energy_above_hull_meV_per_atom": 0, "magnetic_order": "none"}, "notes_on_the_results": {"notes": ["Charges from +2 to −2 were calculated, in a supercell of 54 atoms whose images lie 12.8 Å apart. There, at one mean-value k-point, away from Γ, VASP relaxed 14 defect structures with PBEsol, and then, with r²SCAN+rVV10, the best at each charge that the defect held. A relaxation stops, often at its first step in the second functional, once it is predicted to gain under 4 meV more in the first or 8 meV in the second, and that gain is counted. One that runs out of steps may have up to 50 meV left. The size correction (after Kumagai and Oba) uses a static permittivity of 58. Across a direct gap of only 0.32 eV that permittivity may be too large, and so the correction too small. It may also be unconverged.", "Aligned by the mean electrostatic potential, HSE06's valence-band top lies 0.11 eV below r²SCAN+rVV10's, and its conduction-band bottom 0.03 eV below r²SCAN+rVV10's, whose gap is 0.05 eV with the supercell's settings. Since its bands meet or nearly do, r²SCAN+rVV10's edges needn't be the same states as HSE06's, so whatever rests on them is rough. Unless it is said below, a deep level stays put while those edges move, so its depth changes by that edge's shift.", "The defect is neutral at every Fermi level, with no level in the gap.", "At a charge of 0, it has 6 P at 2.95 Å, where La had 6 P at 3.03 Å.", "The 4f electrons of Tb are held in the core, so any band edge, level or trapping that they would bring is left out. Much of the conduction-band bottom lies on La, whose 4f levels r²SCAN+rVV10 misplaces, so the defect's levels are less sure than usual.", "With the Fermi level at the valence-band top, the formation energy is 2.00 eV at a charge of +2. By these runs that charge is never stable, and in a larger cell the defect may not keep it.", "The remaining notes are on the crystal's structure and ground state.", "The ground state's bands, in r²SCAN+rVV10, touch or overlap only slightly, and that functional can close a real gap."]}, "run_times": {"this_property": ["Our DFT code, r²SCAN single point, 2 runs (2 atoms): 4 s (6×6×6 k-mesh) and 7 s (16×16×16 k-mesh) on 4 vCPUs (AMD EPYC).", "Our DFT code, r²SCAN single point with band energies, 4 runs (2 atoms): from 4 s (9×9×9 k-mesh, bands at 3 k-points) to 6 s (9×9×9 k-mesh, bands at 132 k-points) on 4 vCPUs (AMD EPYC), summing to 20 s.", "Our DFT code, HSE06 single point with band energies, 4 runs (2 atoms, 7×7×7 k-mesh): from 13 s (bands at 2 k-points) to 34 s (bands at 6 k-points) on 16 vCPUs (AMD EPYC), summing to 84 s.", "Our DFT code, r²SCAN DFPT Γ-point phonons, permittivity and Born charges with their ground state (2 atoms, 9×9×9 k-mesh, 14×14×14 k-mesh for the density and further k-points of its own for the field's response): 19 s on 4 vCPUs (AMD EPYC).", "pydefect, finite-size charge corrections, 13 runs: 2 s each on 4 vCPUs, summing to 26 s.", "Its runs, timed or not, include those on the perfect crystal, and any on an element, but not those behind its hull of competing phases."]}}